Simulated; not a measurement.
{"formula": "Fe3TiSn2(PO4)6", "space_group": "R3", "property": "band gap", "method": {"name": "HSE06, without phonons or spin–orbit coupling, but for the values that name the coupling", "program": "dft", "known_error": "In our tests on 44 magnetic insulators of 3d metals, HSE06 missed the measured gap, mostly an edge of absorption, by 0.7 eV on average, and was usually too wide."}, "notes": ["Whether the gap is direct is judged in the zone of the magnetic cell, which is twice as large as the crystal's primitive cell and folds its bands.", "That is with the moments along c, and is only an estimate, since a magnet's band edges may be other states in the two methods.", "The remaining notes are on the crystal's structure and ground state.", "r²SCAN+U can choose the wrong magnetic order, or give one to a crystal that really has none."], "structure": {"cell": {"a": 8.529, "c": 22.103}, "sites": [["Fe", "3a", 0, 0, 0], ["Fe", "3a", 0, 0, 0.197], ["Fe", "3a", 0, 0, 0.4968], ["Ti", "3a", 0, 0, 0.7015], ["Sn", "3a", 0, 0, 0.3489], ["Sn", "3a", 0, 0, 0.8607], ["P", "9b", 0.0449, 0.3756, 0.2642], ["P", "9b", 0.04, 0.662, 0.7617], ["O", "9b", -0.0006, 0.1989, 0.5385], ["O", "9b", 0.0524, 0.8351, 0.0404], ["O", "9b", 0.045, 0.8433, 0.7535], ["O", "9b", 0.0052, 0.1769, 0.2659], ["O", "9b", 0.1371, 0.6733, 0.8208], ["O", "9b", 0.1613, 0.4672, 0.3195], ["O", "9b", 0.1789, 0.4699, 0.6013], ["O", "9b", 0.1561, 0.6597, 0.0965]], "relaxed_in": "r²SCAN+U (U = 2.5 eV on Fe and 1.4 eV on Ti)", "starting_structure": "a calculated one from the Materials Project"}, "values": {"band_gap_eV": 1.31, "gap_type": "direct", "least_direct_gap_eV": 1.31, "band_gap_with_spin_orbit_eV": 1.31, "sizes_of_the_largest_moments_within_atomic_spheres_μB": {"Fe": 4.07, "Sn": 0.23, "O": 0.12}}, "ground_state": {"method": "r²SCAN+U", "program": "dft", "energy_above_hull_meV_per_atom": 79, "band_gap_eV": 0.61, "band_gap_with_spin_orbit_eV": 0.61, "magnetic_order": "antiferromagnetic"}, "notes_on_the_results": {"notes": ["Spin–orbit coupling doesn't change the gap in r²SCAN+U on this structure, and so is taken not to change HSE06's."]}, "run_times": {"this_property": ["HSE06 single point with band energies (72 atoms, 4 k-points, bands at 2 k-points, spin-polarised): 77 s on 32 vCPUs (AMD EPYC)."]}}